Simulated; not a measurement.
{"formula": "Y3Sc3IrSi2", "space_group": "P-62m", "property": "magnetic moments under pressure", "method": {"name": "r²SCAN, from cells of slightly less and more volume with the shape and atoms relaxed, at 0 K", "program": "dft", "known_error": "In our tests of r²SCAN on three strongly magnetic metals, the net moment's fall with pressure was within 12% of the measured one in two of them, but three times too small in YFe₂, and in 29 crystals whose d ln m/d ln V was 1 or more, another meta-GGA found no magnetic order in half, and typically differed by a factor of two in the rest."}, "notes": ["The values leave out spin–orbit coupling."], "caution": "Some of these results are doubtful; see the notes after them.", "values": {"log_moment_slope_with_log_volume": 0.68, "hydrostatic_bulk_modulus_GPa": 85.4}, "structure": {"cell": {"a": 7.475, "c": 4.204}, "sites": [["Y", "3f", 0.4118, 0, 0], ["Sc", "3g", 0.7584, 0, 0.5], ["Ir", "1a", 0, 0, 0], ["Si", "2d", "1/3", "2/3", 0.5]], "relaxed_in": "r²SCAN", "starting_structure": "a guess, made by putting other elements into another crystal's structure, and relaxing or resizing it with learned potentials"}, "ground_state": {"method": "r²SCAN", "program": "dft", "energy_above_hull_meV_per_atom": 0, "magnetic_order": "ferromagnetic"}, "notes_on_the_results": {"notes": ["With 2% less and more volume (steps of 0.02 in ln V), and the shape and atoms relaxed, in the same magnetic order, the pressure changes by +1.77 and −1.65 GPa, which is a bulk modulus of 85.4 GPa. Each 1% of volume changes a by 0.35% and c by 0.31%.", "The integral of the spin density's size, which is 0.21 μB per atom, changes by −1.33% when squeezed and by +1.38% when stretched, so d ln m/d ln V is 0.68. The net moment changes by −0.001 and +0.002 μB per formula unit.", "Its elastic constants didn't settle whether the structure is mechanically stable, and these results are for it with its symmetry kept.", "The remaining notes are on the crystal's structure and ground state.", "DFT often gives a metal weak moments that the real one lacks, so this one's may not be real."]}, "run_times": {"this_property": ["r²SCAN relaxation in a fixed cell, 5 runs (9 atoms, 588 k-points, spin-polarised): from 22 s (1 step) to 42 s (3 steps) on 16 vCPUs (AMD EPYC), summing to 2.8 min."]}}